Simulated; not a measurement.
{"subject": "Segregation of In to the coincidence interface of Cu(111) with two sheets of graphene", "series": ["Guests at the coincidence interface of Cu(111) with two sheets of graphene, in which the guest changes", "In at the interfaces of Cu (fcc), in which the other material or the faces that meet changes"], "method": "Plane-wave PAW r²SCAN+rVV10, at a cutoff of 450 eV, with no spin–orbit coupling, zero-point energy or entropy. The periodic cell has 136 sites and one guest for every 0.66 nm² of the interface, 8.7 Å from its images. Its size is fixed, and its second interface, whose atoms are held, is 15.5 Å away across the Cu. The learned potential PET-MAD proposed forms at the interface from 23 starts. r²SCAN+rVV10 relaxed 6 of those forms, mostly the likeliest to be lowest. The perfect crystal, in a cell of 108 sites, was searched likewise. The starts had the guest both on sites and in holes, and an atom that it replaces goes to the perfect crystal. A guest beside a vacancy wasn't tried, and a large one may lie lower there. Nor was it tried on the sites of the C or inside that, where it may lie lower. Relaxations ran to 0.015 eV/Å, looser than the program's default, on 6 k-points with a Gaussian smearing of 0.25 eV. Each energy is a single point on 36 k-points, at a smearing of 0.15 eV, with a search for lower electronic states, extrapolated to no smearing. In those the program solves a few k-points and interpolates to the rest, which isn't its default, and the search's trials take a coarser mesh. The other cells' meshes are about as dense. The other methods are such single points on r²SCAN+rVV10's lowest structures, scaled to their own volume of Cu: rev-vdW-DF2 (390 eV, lengths × 1.0138) and RPBE+D4 (390 eV, lengths × 0.998). Neighbours are an element's atoms up to 1.25 times as far as its nearest. A segregation energy is a form's energy less that of the guest's lowest form in the perfect crystal, so a negative one means that the interface binds it. Whether the guest would dissolve or precipitate isn't tested.", "known_errors": "In our tests on 6 cases at interfaces, twice the area moved the lowest segregation energy by 0.04 eV on average (8% of the mean size, and at most 0.11 eV), and the change in the work of separation by 0.07 eV on average (8% of the mean size, and at most 0.18 eV). Harder searches on other potentials found a form over 0.05 eV lower, in the bulk or at the interface, in none of 20 random cases, and on the faces in 4 of 20. None of those tests had a compound wire or SiO2. ", "lab_check": "Too few measurements could be compared to pass or fail our segregation energies at interfaces. Against the only one, a loosely measured enthalpy at Al's interface with Al₂O₃, r²SCAN bound the guest too weakly, by 57% of the measured size.", "clean_interface": {"method": "r²SCAN+rVV10", "surface_cells_of_wire_and_partner": [12, 13], "angle_between_their_shortest_lattice_vectors_deg": 16.1, "wire_strain_percent": 0, "partner_principal_strains_percent": [-1.5, -1.5], "wire_thickness_A": 15.5, "partner_thickness_A": 6.6, "wire_atoms_in_a_full_layer": 12, "wire_atoms_added_at_the_interface": 0, "wires_outer_layers": [{"atoms": 12, "spacing_from_the_partners_first_layer_A": 3.26}], "pairs_across_the_interface": {"Cu-C": {"shortest_A": 3.28}}, "work_of_separation_J_m2": 0.49, "work_of_parting_one_layer_within_the_wire_J_m2": 3.25, "found_by": "learned potentials' searches over translations and the number of the wire's atoms, with the lowest forms relaxed in r²SCAN+rVV10. The orientation and termination were chosen, and the interface was kept sharp."}, "in_the_perfect_crystal": [{"form": "in place of Cu", "r²SCAN+rVV10": {"site_without_the_guest": {"neighbours": "12 Cu at a mean 2.52 Å", "Voronoi_volume_A3": 11.3}, "guest_to_neighbours_A": {"Cu": [2.6, 2.6, 2.6, 2.6, 2.6, 2.6, 2.6, 2.6, 2.6, 2.6, 2.6, 2.6]}, "guest_Voronoi_volume_A3": 12.5, "largest_move_of_the_host_A": 0.09, "guest_Bader_charge_e": 0.42}}], "at_the_interface": [{"form": "in place of Cu, 1.6 Å from the plane (the roomiest site)", "such_places_per_nm2": 4.56, "r²SCAN+rVV10": {"site_without_the_guest": {"neighbours": "9 Cu at a mean 2.51 Å and 8 C at a mean 3.72 Å", "Voronoi_volume_A3": 14.2}, "guest_off_that_site_A": 0.38, "guest_to_neighbours_A": {"Cu": [2.61, 2.61, 2.61, 2.61, 2.61, 2.61, 2.86, 2.86, 2.86], "C": [3.03, 3.18, 3.34, 3.45, 3.6, 3.71, 3.74]}, "guest_Voronoi_volume_A3": 16.3, "largest_move_of_the_host_A": 0.14, "guest_Bader_charge_e": 0.4, "segregation_energy_eV": -0.96}}, {"form": "in place of Cu, 1.6 Å from the plane", "such_places_per_nm2": 4.56, "r²SCAN+rVV10": {"site_without_the_guest": {"neighbours": "9 Cu at a mean 2.51 Å and 8 C at a mean 3.72 Å", "Voronoi_volume_A3": 14.2}, "guest_off_that_site_A": 0.38, "guest_to_neighbours_A": {"Cu": [2.61, 2.61, 2.61, 2.61, 2.61, 2.61, 2.86, 2.86, 2.86], "C": [3.05, 3.16, 3.35, 3.48, 3.56, 3.69, 3.73]}, "guest_Voronoi_volume_A3": 16.3, "largest_move_of_the_host_A": 0.16, "guest_Bader_charge_e": 0.4, "segregation_energy_eV": -0.96}}, {"form": "in place of Cu, 1.6 Å from the plane", "such_places_per_nm2": 4.56, "r²SCAN+rVV10": {"site_without_the_guest": {"neighbours": "9 Cu at a mean 2.51 Å and 8 C at a mean 3.69 Å", "Voronoi_volume_A3": 14.2}, "guest_off_that_site_A": 0.38, "guest_to_neighbours_A": {"Cu": [2.61, 2.61, 2.61, 2.61, 2.61, 2.61, 2.85, 2.86, 2.86], "C": [3.09, 3.13, 3.38, 3.45, 3.61, 3.66, 3.67, 3.71]}, "guest_Voronoi_volume_A3": 16.3, "largest_move_of_the_host_A": 0.15, "guest_Bader_charge_e": 0.4, "segregation_energy_eV": -0.96}}, {"form": "in place of Cu, 1.6 Å from the plane", "such_places_per_nm2": 4.56, "r²SCAN+rVV10": {"site_without_the_guest": {"neighbours": "9 Cu at a mean 2.51 Å and 8 C at a mean 3.70 Å", "Voronoi_volume_A3": 14.2}, "guest_off_that_site_A": 0.38, "guest_to_neighbours_A": {"Cu": [2.61, 2.61, 2.61, 2.61, 2.61, 2.61, 2.85, 2.85, 2.86], "C": [3.19, 3.19, 3.34, 3.35, 3.49, 3.49, 3.83, 3.83]}, "guest_Voronoi_volume_A3": 16.2, "largest_move_of_the_host_A": 0.13, "guest_Bader_charge_e": 0.4, "segregation_energy_eV": -0.95}}, {"form": "in place of Cu, 3.7 Å from the plane", "such_places_per_nm2": 4.56, "r²SCAN+rVV10": {"site_without_the_guest": {"neighbours": "12 Cu at a mean 2.51 Å", "Voronoi_volume_A3": 11.2}, "guest_to_neighbours_A": {"Cu": [2.59, 2.59, 2.59, 2.59, 2.59, 2.59, 2.61, 2.61, 2.61, 2.63, 2.63, 2.63]}, "guest_Voronoi_volume_A3": 12.5, "largest_move_of_the_host_A": 0.17, "guest_Bader_charge_e": 0.46, "segregation_energy_eV": 0.12}}, {"form": "in place of Cu, 3.7 Å from the plane (the tightest site)", "such_places_per_nm2": 4.56, "r²SCAN+rVV10": {"site_without_the_guest": {"neighbours": "12 Cu at a mean 2.51 Å", "Voronoi_volume_A3": 11.2}, "guest_to_neighbours_A": {"Cu": [2.59, 2.59, 2.59, 2.59, 2.59, 2.59, 2.6, 2.61, 2.61, 2.63, 2.63, 2.63]}, "guest_Voronoi_volume_A3": 12.5, "largest_move_of_the_host_A": 0.17, "guest_Bader_charge_e": 0.46, "segregation_energy_eV": 0.12}}], "lowest_form": {"segregation_energy_eV": {"r²SCAN+rVV10": -0.96, "rev-vdW-DF2": -0.89, "RPBE+D4": -1.13}, "agreement": "The methods agree on the sign. In r²SCAN+rVV10, rev-vdW-DF2 and RPBE+D4 the interface binds the guest. They span 0.24 eV, or 21% of the largest."}, "cohesion": {"method": "The cell is parted between its two materials by 13 Å of vacuum, with a dipole correction, and relaxed. The change in the work of separation is the guest's energy on the faces less that in its lowest form at the interface (Rice and Wang's measure), so a positive one strengthens it and a negative one embrittles it. This is ideal brittle parting, with no plasticity, and it matters only as far as the guest gathers there. r²SCAN+rVV10 relaxed 6 of the potential's forms on the faces. The two materials stay joined at the cell's second interface.", "lab_check": "This sort missed its lab check, of the sign of a guest's effect on adhesion. With the guest in the lowest form that counted on either face, r²SCAN (in some cases r²SCAN+rVV10) had the right sign in 12 of 13 cases where it lowers a measured adhesion, and in 6 of 11 where it raises one (3 of 11 before we found values on oxides' faces unsound, and stopped counting them). With the guest kept on the wire's face those were 9 of 13 and 9 of 11. Most of the measurements are loose, and a bare face can be far more reactive than a real one.", "doubts": ["Some of these results are doubtful; see the notes after them."], "with_the_guest_on_the_face_of_the_wire": {"form": "in place of Cu, 0.7 Å beyond the outermost plane of the face of Cu", "r²SCAN+rVV10": {"site_without_the_guest": {"neighbours": "9 Cu at a mean 2.51 Å"}, "guest_off_that_site_A": 0.7, "guest_to_neighbours_A": {"Cu": [2.64, 2.64, 2.64, 2.64, 2.64, 2.64, 3.07, 3.07, 3.07]}, "largest_move_of_the_host_A": 0.12, "guest_Bader_charge_e": 0.34, "change_in_work_function_eV": -0.13, "segregation_energy_eV": -1.26}, "change_in_work_of_separation_eV_per_guest": {"r²SCAN+rVV10": -0.29, "rev-vdW-DF2": -0.23, "RPBE+D4": -0.3}, "at_this_coverage": {"r²SCAN+rVV10": {"J_m2": -0.07, "percent_of_the_clean_work": -14.4}}, "agreement": "The methods agree on the sign. In r²SCAN+rVV10, rev-vdW-DF2 and RPBE+D4 it lowers the work of separation of the interface. They span 0.07 eV, or 23% of the largest."}, "with_the_guest_on_the_face_of_the_other_material": {"form": "added, 2.4 Å beyond the outermost plane of the face of C", "r²SCAN+rVV10": {"guest_to_neighbours_A": {"C": [2.76, 2.76, 2.76, 2.77, 2.77, 2.77]}, "largest_move_of_the_host_A": 1.29, "guest_Bader_charge_e": 0.65, "change_in_work_function_eV": -1.85, "segregation_energy_eV": 1.59}, "change_in_work_of_separation_eV_per_guest": {"r²SCAN+rVV10": 2.56, "rev-vdW-DF2": 2.09, "RPBE+D4": 2.27}, "at_this_coverage": {"r²SCAN+rVV10": {"J_m2": 0.62, "percent_of_the_clean_work": 127.1}}, "agreement": "The methods agree on the sign. In r²SCAN+rVV10, rev-vdW-DF2 and RPBE+D4 it raises the work of this parting, which isn't the easiest. They span 0.47 eV, or 18% of the largest."}, "notes_on_the_results": {"doubts": ["In RPBE+D4, on the faces, the program questioned a state or an energy (dispersion_reference_change)."]}}, "structure": {"about": "The lowest form at the interface, relaxed in r²SCAN+rVV10, in Å, from the guest outwards. The interface is normal to z.", "cell": [[7.552, 4.36, 0.0], [-7.552, 4.36, 0.0], [0.0, 0.0, 22.1]], "atoms": "In 0.00 0.00 0.00; Cu 1.29 -2.23 -0.41; Cu -1.29 2.23 -0.41; Cu 1.29 2.23 -0.41; Cu -1.29 -2.23 -0.42; Cu -2.58 0.00 -0.41; Cu 2.58 0.00 -0.42; Cu -1.26 0.73 -2.46; Cu 1.26 0.73 -2.46; Cu 0.00 -1.46 -2.46; C -0.38 0.09 3.01; C 0.98 0.43 3.00; C -0.77 -1.25 3.00; C -1.35 1.10 2.98; C 1.94 -0.58 2.97; C 1.36 1.77 2.96; C 0.20 -2.26 2.97; Cu 0.00 2.90 -2.45; Cu 2.51 -1.45 -2.45; Cu -2.51 -1.45 -2.45; C 1.55 -1.92 2.96; C -0.96 2.44 2.95; C -2.12 -1.59 2.96; C 0.39 2.77 2.94; C -2.71 0.76 2.94; C -3.09 -0.58 2.94; Cu -3.78 2.18 -0.41; Cu 0.00 4.36 -0.41; Cu 3.78 2.18 -0.42; C 3.30 -0.25 2.94; C 2.72 2.10 2.94; Cu 3.78 0.73 -2.45; Cu -3.78 0.73 -2.45; C -0.19 -3.60 2.93; Cu -0.01 1.45 -4.50; Cu 1.25 -0.73 -4.50; Cu -1.26 -0.73 -4.50; C 3.68 1.10 2.93; C -3.67 1.77 2.92; Cu -5.04 0.00 -0.41; Cu 5.04 0.00 -0.42; C 4.27 -1.25 2.92; Cu 2.52 1.45 -4.50; Cu -2.53 1.45 -4.50; Cu -0.01 -2.92 -4.50; C -4.45 -0.92 2.92; Cu 5.03 -1.46 -2.45; Cu -5.03 -1.45 -2.45; Cu 1.25 3.63 -4.49; Cu -1.27 3.62 -4.49; Cu 3.77 -0.73 -4.49; Cu -3.78 -0.73 -4.49; C -5.03 1.43 2.92; C 5.04 1.43 2.93; C -5.42 0.09 2.92; C 0.96 0.44 6.17; C 0.57 -0.91 6.18; C -0.01 1.44 6.17; C -0.78 -1.24 6.18; C 5.62 -0.92 2.92; C -1.36 1.11 6.17; C -1.75 -0.23 6.18; Cu 0.00 -0.01 -6.54; C 2.32 0.77 6.18; C 1.54 -1.91 6.19; C 6.01 0.42 2.93; C 0.38 2.78 6.17; Cu 6.30 0.72 -2.45; Cu -6.30 0.72 -2.45; C -1.17 -2.58 6.19; Cu 5.03 1.45 -4.49; Cu -5.04 1.45 -4.49; C -2.33 2.11 6.18; C -3.10 -0.57 6.19; Cu 1.26 2.17 -6.54; Cu -1.26 2.17 -6.54; Cu 2.52 -0.01 -6.54; C 3.29 -0.24 6.19; Cu 1.26 -2.19 -6.54; Cu -2.52 -0.01 -6.54; C 2.90 -1.58 6.19; Cu -1.26 -2.19 -6.54; C 2.71 2.11 6.18; C 1.16 -3.25 6.19; C 1.74 3.12 6.18; C -0.20 -3.59 6.19; C -0.59 3.79 6.18; C -3.49 -1.91 6.19; C -6.77 -0.25 2.92; C -3.68 1.78 6.19; C -4.07 0.44 6.19; C 4.64 0.10 6.19; Cu 0.00 4.35 -6.54; Cu 3.78 2.18 -6.54; Cu -3.78 2.17 -6.54; C 5.03 1.44 6.19; C -5.43 0.10 6.19; Cu 5.03 -0.01 -6.54; Cu -5.04 -0.01 -6.54; C 5.61 -0.91 6.18; Cu 1.26 0.72 -8.59; Cu -1.26 0.72 -8.59; Cu 0.00 -1.46 -8.59; Cu 0.00 2.90 -8.59; Cu 2.52 -1.46 -8.59; Cu -2.52 -1.46 -8.59; Cu 2.51 2.90 -8.59; Cu -2.52 2.90 -8.59; Cu 3.77 0.72 -8.59; Cu -3.78 0.72 -8.59; Cu 0.00 -0.01 9.45; Cu 2.51 -0.01 9.45; Cu 1.25 2.17 9.45; Cu 1.25 -2.19 9.45; Cu -1.26 -2.19 9.44; Cu -1.27 2.17 9.45; Cu -2.52 -0.01 9.45; Cu 3.77 2.17 9.44; Cu -0.01 4.35 9.45; Cu -3.78 2.17 9.45; Cu 6.29 0.72 -8.59; Cu -6.30 0.72 -8.59; Cu 5.03 -0.01 9.44; Cu -5.04 -0.01 9.45; Cu -0.01 1.44 -10.62; Cu 1.25 -0.74 -10.63; Cu -1.27 -0.74 -10.63; Cu 2.51 1.44 -10.63; Cu -2.53 1.44 -10.63; Cu -0.01 -2.92 -10.63; Cu 1.25 3.62 -10.63; Cu -1.27 3.62 -10.63; Cu 3.77 -0.74 -10.63; Cu -3.78 -0.74 -10.63; Cu 5.03 1.44 -10.63; Cu -5.04 1.44 -10.63"}, "run_times": ["r²SCAN+rVV10 stresses of the perfect crystal, for its lattice, in the DFT code (1 atoms): 5 s on 16 vCPUs (AMD EPYC).", "relaxations with the learned potential PET-MAD, which propose the guest's sites, 3 runs (108 to 136 atoms): 92 to 180 s each on 16 vCPUs (Intel Xeon).", "r²SCAN+rVV10 relaxation, 21 runs (108 to 137 atoms): 95 to 2,180 s each on 8 vCPUs (AMD EPYC, Intel Xeon).", "r²SCAN+rVV10 single point, with a search for lower electronic states, in the DFT code, 4 runs (108 to 136 atoms): 357 to 1,512 s each on 16 vCPUs (AMD EPYC, Intel Xeon).", "rev-vdW-DF2 stresses of the perfect crystal, for its lattice, in the DFT code (1 atoms): 6 s on 16 vCPUs (AMD EPYC).", "rev-vdW-DF2 single point, with a search for lower electronic states, in the DFT code, 2 runs (108 atoms): 392 to 1,928 s each on 8 vCPUs (AMD EPYC, Intel Xeon).", "RPBE+D4 stresses of the perfect crystal, for its lattice, in the DFT code (1 atoms): 6 s on 16 vCPUs (AMD EPYC).", "RPBE+D4 single point, with a search for lower electronic states, in the DFT code, 2 runs (108 atoms): 452 to 563 s each on 8 vCPUs (AMD EPYC).", "r²SCAN+rVV10 single point, with a search for lower electronic states, in the DFT code, 8 runs (136 to 137 atoms): 34 to 58 s each on one H100.", "rev-vdW-DF2 single point, with a search for lower electronic states, in the DFT code, 3 runs (136 to 137 atoms): 22 to 28 s each on one H100.", "rev-vdW-DF2 single point, with a search for lower electronic states, in the DFT code (136 atoms): 227 s on 16 vCPUs (AMD EPYC).", "RPBE+D4 single point, with a search for lower electronic states, in the DFT code, 3 runs (136 to 137 atoms): 25 to 26 s each on one H100.", "RPBE+D4 single point, with a search for lower electronic states, in the DFT code (136 atoms): 257 s on 16 vCPUs (AMD EPYC).", "rev-vdW-DF2 single point, with a search for lower electronic states, in the DFT code (136 atoms): 24 s on one H200.", "RPBE+D4 single point, with a search for lower electronic states, in the DFT code (136 atoms): 29 s on one H200."]}